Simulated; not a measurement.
{"formula": "TaNb4Rh5", "space_group": "P4/mmm", "property": "orbital make-up of the electronic states", "method": {"name": "r²SCAN, with Löwdin's projections of the states", "program": "our DFT code", "known_error": "In our tests on 61 crystals, our DFT code and VASP agreed within 0.05 eV on a centre and 1 point on a share nine times in ten, but another choice of orbitals often changes a share by 10 to 60% of itself, and typically moves a centre by 0.1 eV, or by 0.3 for an early metal's d and 0.7 for a metal's p."}, "notes": ["Our DFT code projects the states on free atoms' orbitals, made orthogonal by Löwdin's method, and our own script averages over energy, so counts and shares are approximate.", "A shell's centre is the mean energy of the middle 80% of its filled states, over all its element's atoms, and its marks are the means around their 10% and 90% points. Its count includes its share of the bonds, so a formally empty shell has one too.", "Energies are from the Fermi level, and states are counted down to −12 eV, or −17 for Ta 5d and Nb 4d. A shell may have gaps between its marks, so its centre is a mean and needn't be a level. Weight in a distant band can pull a mark far out, and the centre too.", "Densities of states are of both spins, and are converged to about 5%, except beside narrow peaks and in dips. Those at the Fermi level are averaged over about 0.1 eV, so beside a steep edge they take in its tail.", "The rest of the states lies in shells that aren't named, such as most elements' outer s, or in no orbital, as between the atoms. Most metals' empty p shells aren't projected on, so their neighbours' counts and shares take in part of that weight.", "These states are calculated without spin–orbit coupling, which would split Ta 5d."], "structure": {"cell": {"a": 2.852, "c": 19.214}, "sites": [["Ta", "1a", 0, 0, 0], ["Nb", "2g", 0, 0, 0.1998], ["Nb", "2g", 0, 0, 0.3999], ["Rh", "1d", 0.5, 0.5, 0.5], ["Rh", "2h", 0.5, 0.5, 0.0984], ["Rh", "2h", 0.5, 0.5, 0.2998]], "relaxed_in": "r²SCAN", "starting_structure": "a calculated one from the Alexandria database"}, "values": {"filled_shells": {"Ta 5d": {"electrons_per_atom": 3.8, "centre_eV": -2.74, "lower_mark_eV": -5.1, "upper_mark_eV": -0.4}, "Nb 4d": {"electrons_per_atom": 4.1, "centre_eV": -2.46, "lower_mark_eV": -4.8, "upper_mark_eV": -0.4}, "Rh 4d": {"electrons_per_atom": 8.2, "centre_eV": -3.02, "lower_mark_eV": -4.7, "upper_mark_eV": -1.1}}, "states_at_the_fermi_level_per_eV_per_atom": 0.78, "mean_states_per_eV_per_atom_in_ranges_from_the_fermi_level": {"−1.5 to 0 eV": 1.01, "−0.3 to 0 eV": 0.82, "0 to 0.3 eV": 0.77, "0 to 1.5 eV": 0.68}, "shares_at_the_fermi_level_percent": {"Nb 4d": 49, "Rh 4d": 27, "Ta 5d": 12, "the rest": 12}, "states_at_the_fermi_level_per_eV_per_atom_of_its_element": {"Ta 5d": 0.92, "Nb 4d": 0.96, "Rh 4d": 0.42}}, "ground_state": {"method": "r²SCAN", "program": "our DFT code", "energy_above_hull_meV_per_atom": 17, "magnetic_order": "none"}, "notes_on_the_results": {"notes": ["Within 1.5 eV of the Fermi level the density of states, per eV and atom and averaged over about 0.1 eV, is highest (1.30) at −0.85 eV. Within 1.5 eV of the Fermi level it is lowest (0.56) at +1.20 eV."]}, "run_times": {"this_property": ["Our DFT code, r²SCAN single point with density of states (10 atoms, 432 k-points, 2,116-point k-mesh for the density of states): 23 s on 16 vCPUs (AMD EPYC)."]}}